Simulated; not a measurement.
{"formula": "SnS2", "space_group": "P-3m1", "property": "the elastic constants, and the bulk, shear and Young's moduli", "method": {"name": "small strains, starting from the crystal as relaxed in vdW-DF2", "program": "VASP 6.6.1", "run_in": "vdW-DF2", "as_run": ["VASP strained the relaxed crystal, in vdW-DF2."], "by_quantity": ["bulk modulus: vdW-DF2, Hill's mean"], "in_general": "The cell is strained slightly along each independent direction, its atoms are relaxed, and the elastic constants are read from the stresses, in the ground state's own method and magnetic order. The moduli are Hill's means for a dense polycrystal at 0 K. They say how a perfect crystal gives at first, and nothing of when it yields or breaks. Our DFT code, VASP or ABINIT gives the forces and stresses, and our own scripts fit the constants to them. Outside our DFT code they also relax the atoms, and they correct VASP's stress for its cutoff."}, "notes": ["VASP strained the relaxed crystal, in vdW-DF2."], "caution": "Some of these results are doubtful; see the notes after them.", "values": {"bulk_modulus_in_GPa": 29, "shear_modulus_in_GPa": 16, "Young's_modulus_in_GPa": 41}, "structure": {"cell": {"a": 3.832, "c": 6.063}, "sites": [["Sn", "1a", 0, 0, 0], ["S", "2d", "1/3", "2/3", 0.2474]], "relaxed_in": "vdW-DF2", "starting_structure": "a measured one from the Crystallography Open Database"}, "notes_on_the_results": {"notes": ["Elastic constants in GPa (atoms relaxed under strains of about 1%, x along a and y in the plane of a and b): C₁₁ = 96.5, C₁₂ = 27.3, C₁₃ = 11.5, C₃₃ = 24.3, C₄₄ = 7.0, C₁₄ = 0.4.", "A polycrystal, by Hill's mean: bulk modulus 28.5 GPa, shear modulus 16.4 GPa, Young's modulus 41.2 GPa, Poisson's ratio 0.26. The crystal is so anisotropic that the mean is only a rough guide, since Reuss's and Voigt's bounds put the bulk modulus between 21.7 and 35.3 GPa and the shear modulus between 11.9 and 20.9 GPa."]}, "run_times": {"this_calculation": ["The learned potential PET-OMat, finite-difference Hessian to precondition DFT's relaxation, 5 runs (3 atoms): 8 to 9 s each on 4 vCPUs (AMD EPYC), summing to 41 s.", "VASP, vdW-DF2 relaxation in a fixed cell for the elastic constants, 5 runs (3 atoms, 847 k-points): from 34 s (1 step) to 2.9 min (3 steps) on 16 vCPUs, summing to 9.7 min.", "Together these used 2.6 vCPU-hours."]}}